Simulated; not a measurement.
{"formula": "BaVO3", "space_group": "Cm", "property": "refractive index and optical absorption", "method": {"name": "r²SCAN+U by independent particles, moved to HSE06's gap, without excitons, local fields, phonons or spin–orbit coupling", "program": "dft", "known_error": "We have no test on magnets, and in our tests on 54 other crystals with direct gaps over 1.2 eV, it missed the refractive index measured below the gap by 3% on average."}, "notes": ["HSE06 can hold up moments and open a false gap in a compound that is really a metal, as many with one d electron or a mixed valence are.", "The onsets share the error of HSE06's gap. In our tests on seven magnetic oxides of Ti or V, HSE06's gap was 0.9 to 2.2 eV wider than the measured one.", "Coordinates of k are in the reciprocal axes of the conventional cell.", "The remaining notes are on the crystal's structure and ground state.", "In our tests on oxides, the gap in r²SCAN with a U missed measured ones by 0.5 eV on average, and was about as often too wide as too narrow.", "r²SCAN+U can choose the wrong magnetic order, or give one to a crystal that really has none.", "With a U, an order of the d orbitals can distort a crystal far more than it really does."], "caution": "Some of these results are doubtful; see the notes after them.", "values": {"refractive_index_at_long_wavelengths": 2.75, "electronic_permittivity": 7.59, "refractive_index_at_589_nm": 1.82, "refractive_index_at_589_nm_by_polarisation": {"at 13° from c": 1.5, "at 12° from a": 1.99, "along b": 2.08}, "birefringence_at_long_wavelengths": 0.444, "birefringence_at_589_nm": 0.584, "abbe_number": null, "onset_of_direct_absorption_at_1_per_μm_eV": 1.34, "onset_above_band_gap_eV": 0.29, "onset_of_direct_absorption_at_10_per_μm_eV": 1.36, "direct_absorption_at_589_nm_per_μm": 28, "efficiency_of_an_ideal_solar_cell_0.5_μm_thick_by_direct_absorption_percent": 24.2}, "structure": {"cell": {"a": 9.946, "b": 5.745, "c": 7.747, "beta": 115.17}, "sites": [["Ba", "2a", 0, 0, 0], ["Ba", "2a", 0.2133, 0, 0.6454], ["Ba", "2a", 0.4271, 0, 0.2855], ["V", "2a", 0.592, 0, 0.7789], ["V", "2a", 0.7177, 0, 0.1478], ["V", "2a", 0.8348, 0, 0.5066], ["O", "2a", 0.5109, 0, 0.9747], ["O", "2a", 0.708, 0, 0.6518], ["O", "2a", 0.9195, 0, 0.3087], ["O", "4b", 0.1935, 0.2779, 0.3125], ["O", "4b", 0.232, 0.2756, 0.9778], ["O", "4b", 0.4596, 0.2487, 0.6441]], "relaxed_in": "r²SCAN+U (U = 1 eV on V)", "starting_structure": "a guess, made by putting other elements into another crystal's structure, and relaxing or resizing it with learned potentials"}, "ground_state": {"method": "r²SCAN+U", "program": "dft", "energy_above_hull_meV_per_atom": 67, "magnetic_order": "ferromagnetic"}, "notes_on_the_results": {"notes": ["Every transition is moved up by 0.76 eV, which makes the least direct gap 1.34 eV, as in HSE06. The band gap in HSE06 is 1.05 eV, and without phonons nothing is absorbed between the two.", "The transition across r²SCAN+U's least direct gap, at a point near k = (0.73, 0.13, −0.66), is weak: its Kane energy 2|p|²/m is 0.12 eV, as a mean over polarisations. No transition at that point up to 3.0 eV higher has a mean Kane energy of 1 eV. But absorption is strong just above that gap, so the transition across the least direct gap doesn't describe the edge.", "Up to 8 eV, the mean ε₂, smoothed by 0.1 eV, has peaks of 9.5 at 1.5 eV, 3.2 at 4.1 eV and 6.2 at 7.0 eV.", "Light of 589 nm lies above the direct gap, so the index there is the real part of a complex one, which we haven't tested and which can change fast with the wavelength. The mean index doesn't rise from 656 nm to 486, where it is 2.45 and 1.97, so it has no Abbe number.", "Sunlight (AM1.5G) offers 45.4 mA/cm² above the band gap of 1.05 eV, of which a film 500 nm thick on a mirror, with no reflection at its front, absorbs 34.8 by direct transitions. With only the radiative loss of a perfect absorber with that gap, a film's efficiency would be 24.2%. That is as uncertain as the absorption near the edge.", "The shift exceeds the gap that it corrects, so the strength of the absorption near the edge is uncertain. Where that absorption is strong, the index is uncertain too, even at long wavelengths. In a magnet one shift for all transitions is crude, and those within an ion's own shell, which colour many such crystals, are missing.", "The remaining notes are on the crystal's structure and ground state.", "The crystal's relaxation began in space group R-3m with 15 atoms in the primitive cell, and didn't keep that symmetry.", "The lowest calculated mixture of competing phases rests on the fitted energy of V, with which that metal's compounds are usually off by 0.1 eV for each of its atoms, and seldom by over 0.3. Alloys and other metal-rich compounds of V are left out in r²SCAN+U, and one of them might lower the mixture."]}, "run_times": {"this_property": ["HSE06 single point with band energies (15 atoms, 45 k-points, bands at 10 k-points, spin-polarised): 73 s on 16 vCPUs (AMD EPYC).", "r²SCAN+U single point with independent-particle optics (15 atoms, 192 k-points, 48-point k-mesh for the optics, 137 bands, k·p interpolation between the k-points, spin-polarised): 53 s on 16 vCPUs (AMD EPYC).", "r²SCAN+U single point with independent-particle optics (15 atoms, 192 k-points, 1 k-point for the optics, 50 empty bands, spin-polarised): 68 s on 16 vCPUs (AMD EPYC).", "Together these used 52 vCPU-minutes."]}}